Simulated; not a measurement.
{"formula": "V2Te2O9", "space_group": "P2_1/c", "property": "point defect", "of": {"defect": "N on O's site", "site": ["O", "4e", 0.1906, 0.6417, 0.9498]}, "method": {"name": "r²SCAN supercell at one k-point, searched from several starting structures in PBEsol, relaxed in VASP, given its energies by single points in our DFT code, corrected for its size, and set against HSE06's band edges", "program": "VASP 6.6.1 for the supercells' structures, with our DFT code for their energies, our DFT code for the band edges and the permittivity, and pydefect 0.10.1 for the correction", "known_error": "Twenty-four acceptors' levels were 0.26 eV from measured ones on average, and mostly too deep; formation energies were 0.5 eV off for Schottky and Frenkel pairs, nearly all in halides, and a like calculation of neutral oxygen vacancies was 0.8 eV off. All those tests but the oxygen vacancies' had VASP's energies for the supercells, and not our DFT code's. The cells weren't relaxed again in our DFT code, which would usually change the energies only slightly. A capture's relaxation and emission peak are more sensitive to that."}, "notes": ["No charge more positive than +3 was calculated, though it may reach one, so a level may be missing, and the formation energy too high. Only the nearest neighbours are listed, so longer bonds may be left out. In such a compound of V, HSE06's gap may be too wide as well as too narrow, and the levels' depths err with it. The edges' error also passes into the formation energies of charged states, and of those with a shallow or localised carrier.", "The remaining notes are on the crystal's structure and ground state.", "In our tests on thirteen oxides of pentavalent V, the gap in r²SCAN was from 13% narrower than the measured one to 30% wider, and more often wider."], "caution": "Some of these results are doubtful; see the notes after them.", "structure": {"cell": {"a": 7.23, "b": 9.583, "c": 10.112, "beta": 93.96}, "sites": [["V", "4e", -0.0012, 0.249, 0.0397], ["V", "4e", 0.2915, 0.537, 0.2645], ["Te", "4e", 0.1377, 0.0205, 0.2881], ["Te", "4e", 0.4565, 0.2207, 0.5623], ["O", "4e", 0.0727, 0.6378, 0.57], ["O", "4e", 0.0611, 0.6394, 0.3058], ["O", "4e", 0.0951, 0.0601, 0.6739], ["O", "4e", 0.1695, 0.1512, 0.4292], ["O", "4e", 0.1906, 0.6417, 0.9498], ["O", "4e", 0.2435, 0.1963, 0.125], ["O", "4e", 0.3472, 0.0422, 0.8983], ["O", "4e", 0.4081, 0.7024, 0.2802], ["O", "4e", 0.4452, 0.0418, 0.6433]], "relaxed_in": "r²SCAN", "starting_structure": "a measured one from the Crystallography Open Database"}, "values": {"host_band_gap_eV": 3.23, "stable_charges": null, "transition_levels": [{"charges": "+3/+2", "above_valence_band_eV": null, "below_conduction_band_eV": null}, {"charges": "+2/+1", "above_valence_band_eV": null, "below_conduction_band_eV": null}, {"charges": "+1/-1", "above_valence_band_eV": null, "below_conduction_band_eV": null}], "formation_energy_with_fermi_level_at_valence_band_top_eV": {"+3": null, "+2": null, "+1": null, "0": 4.41, "-1": 5.74}, "formation_energy_with_fermi_level_in_mid_gap_eV": null, "growth_for_these_energies": {"favours_the_defect": "most", "chemical_potentials_from_elements_at_0_K_eV": {"N": -1.03, "O": -1.33}, "in_equilibrium_with": ["N₂ gas at 1000 K and 1 bar", "solid VO(TeO₃) from the Materials Project"]}, "unpaired_electrons": {"+3": null, "+2": null, "+1": 0, "-1": 0}, "capture_of_a_carrier": {"charge_before": 0, "captures": "electron", "zero_phonon_line_eV": 1.9, "relaxation_energy_eV": 0.73, "mean_phonon_energy_meV": 57, "huang_rhys_factor": 12.7, "classical_barrier_to_nonradiative_capture_eV": 0.47, "emission_peak_if_radiative_eV": 1.17, "emission_width_at_300_K_eV": 0.54}}, "ground_state": {"method": "r²SCAN", "program": "our DFT code", "energy_above_hull_meV_per_atom": 0, "magnetic_order": "none"}, "notes_on_the_results": {"notes": ["Charges from +3 to −1 were calculated, in a supercell of 104 atoms whose images lie 12.0 Å apart. There, at one mean-value k-point, away from Γ, VASP relaxed 18 defect structures with PBEsol, and then, with r²SCAN, the best at each charge that the defect held. A relaxation stops, often at its first step in the second functional, once it is predicted to gain under 4 meV more in the first or 8 meV in the second, and that gain is counted. One that runs out of steps may have up to 50 meV left. The size correction (after Kumagai and Oba) uses a static permittivity of 14 to 22 by axis. Of three sites it is on the one that is lowest at a charge of −1, by 0.04 and 0.32 eV in PBEsol. Its other charges were started only there, and on another site its levels may differ. Of the nine sites that O has, only three were calculated.", "Aligned by the mean electrostatic potential, HSE06's valence-band top lies 0.51 eV below r²SCAN's, and its conduction-band bottom 0.56 eV above r²SCAN's, whose gap is 2.16 eV with the supercell's settings. These values leave out spin–orbit coupling, which hardly changes the ground state's gap. Unless it is said below, a deep level stays put while those edges move, so its depth changes by that edge's shift.", "The formation energies and levels are from single points in our DFT code with r²SCAN, at the same k-point, on the structures that VASP relaxed: the perfect cell's and the defect's at charges of +3, +2, +1, 0 and −1. The elements' energies are our DFT code's too, as the chemical potentials are. The structures, the spins, the orbitals that decide which states count and the relaxation that follows a capture are VASP's. So are r²SCAN's own gap and band edges above, and the energy by which the perfect crystal traps a carrier, which therefore compares only roughly with the energies here.", "At a charge of −1, it has 1 V at 1.79 Å and 1 Te at 2.09 Å, where O had 1 V at 1.73 Å and 1 Te at 2.27 Å. At a charge of +2, with one unpaired electron and 74% of the atoms' spin on one N and one O, it has 1 O at 1.33 Å, where O had 1 V at 1.73 Å (of which 1 V is now 1.96 Å away), and lies 0.6 Å off the site, and one O atom has moved 0.9 Å towards the defect's site. At a charge of +3, it has 1 O at 1.24 Å, where O had 1 V at 1.73 Å (of which 1 V is now 1.99 Å away), and lies 0.8 Å off the site, and one V atom has moved 1.0 Å away from the defect's site.", "At a charge of +1 it or the atoms near it can rearrange, but the best such structure that was found misses being stable by 0.64 eV where it comes nearest: it has 1 O at 1.42 Å and 1 V at 1.75 Å, where O had 1 V at 1.73 Å, and lies 0.3 Å off the site, and one O atom has moved 1.1 Å towards the defect's site.", "At a charge of 0 the defect can capture an electron from the conduction-band bottom, which frees 1.90 eV. The atoms then move, by 3.3 amu^½ Å in mass-weighted distance, and give 0.73 eV to phonons, so the emission peaks at 1.17 eV. Of that relaxation, 0.25 eV is the correction for the cell's size, mostly for the ions' polarisation beyond it. The motion and its forces are only those within the cell. By the forces that set off that motion, the phonons' mean energy is 57 meV, and so the Huang–Rhys factor is 13. That makes the band 0.48 eV wide at half its height in the cold, and 0.54 eV at 300 K. The two states' parabolas cross 0.47 eV up, which is the classical barrier to capture without light. Any error in HSE06's gap passes into these energies. This capture is at the level (0/−1), 1.33 eV above the valence-band top and 1.90 eV below the conduction-band bottom. That isn't among the levels above, since the state at a charge of 0 misses being stable by 0.41 eV where it comes nearest. In that state, with one unpaired electron and 43% of the atoms' spin on one N, it has 1 V at 1.81 Å, where O had 1 V at 1.73 Å. Stiff modes rule the phonons' mean energy, so the Huang–Rhys factor is a lower bound. The electron is taken from its band's edge, though by this method it first traps itself in this crystal, by 0.60 eV, which would lower the zero-phonon line by as much. In our tests in GaN, this method's emission peaks were 0.15 to 0.9 eV too low.", "At a charge of +3 at least one starting structure didn't settle, or rearranged the whole cell, and is left out.", "The closed shell at a charge of +1 came out unstable beside a stable open one, from whose structure it wasn't started. So a lower form or spin of it may have been missed, and its energy and levels aren't settled. That charge may be the lowest in mid-gap, so the energy there isn't settled.", "These numbers aren't settled, and are only for information. With the Fermi level at the valence-band top, the formation energy came out at 2.89 eV at a charge of +1.", "N₂ and O₂ are taken as no richer than at 1000 K and 1 bar, and all else is at 0 K. With the Fermi level near enough to the valence-band top its energy is below zero, so it would form until it had pushed the Fermi level back.", "With two or more holes, this defect may have a lower structure than the search found, since the atoms around it can then bond or move in more ways than were tried. So the values that this is likeliest to change aren't given, and the others are for the structures that were found."]}, "run_times": {"this_property": ["Our DFT code, r²SCAN single point (52 atoms, 16 k-points): 13 s on 16 vCPUs (AMD EPYC).", "Our DFT code, HSE06 single point with band energies (52 atoms, 16 k-points, bands at 3 k-points): 6.9 min on 32 vCPUs (AMD EPYC).", "Our DFT code, r²SCAN single point with band energies (52 atoms, 36 k-points, bands at 4 k-points): 22 s on 16 vCPUs (AMD EPYC).", "Our DFT code, r²SCAN DFPT Γ-point phonons, permittivity and Born charges with their ground state (52 atoms, 24 k-points, further k-points of its own for the field's response): 5.8 min on 16 vCPUs (AMD EPYC).", "pydefect, finite-size charge corrections, 21 runs: 1 to 3 s each on 4 vCPUs, summing to 46 s.", "Our DFT code, r²SCAN single point, 6 runs (104 atoms, 1 k-point): from 66 s to 2.9 min (spin-polarised, charged cell) on 4 vCPUs (Intel Xeon), summing to 9.6 min.", "Its runs, timed or not, include those on the perfect crystal, and any on an element, but not those behind its hull of competing phases."]}}